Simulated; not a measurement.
{"material": "amorphous Ga₀.₇Sc₀.₃O₁.₂₉N₀.₁₄ on Si", "family": "amorphous insulators on silicon, germanium and other cubic channels", "design": {"channel": "Si", "host": "Ga", "guest": "Sc", "share": 0.3, "nitrogen": 0.1}, "what": "one periodic stack of amorphous Ga₀.₇Sc₀.₃O₁.₂₉N₀.₁₄ and Si(001), with two interfaces", "formula": "Ga37Sc16N9O82Si88", "method": "A stack is periodic, with two abrupt interfaces on Si(001), and has no native oxide, interlayer, hydrogen or fixed charge. The insulator has just enough extra anions to take the electrons of the faces' cut bonds. The insulator was melted and quenched between the faces by the learned potential PET-MAD, with every mass set to 25 u, under restraints that keep the channel whole, its back bonds free of anions, the anions apart and the film unpolarised. Then r²SCAN relaxed it for up to about eight steps at one k-point, with the channel's inner planes held, and lined up the two sides by the potentials at their atoms. The insulator's edges are medians over 6 cells of the glass alone, which PET-MAD quenched and r²SCAN relaxed. They are from PBE0 with 1/ε∞ of exact exchange, in one snapshot of PET-MAD's zero-point and 300 K vibrations. The channel's edges are HSE06's at r²SCAN's lattice, with the valence edge raised as spin–orbit coupling raises r²SCAN's. The code is our DFT code, but for the channel's lattice and spin–orbit shift and the glass's ε∞, which are VASP's.", "check_against_measurements": {"summary": "This method failed its check, against internal photoemission from one group on 12 channels and photoemission from seven groups on silicon. Between channels, a change in the insulator's conduction edge over the channel's valence edge was 0.68 eV off (root mean square), where 0.5 was allowed and predicting no change gives 0.70. A change of insulator was 0.69 eV off for electrons, against 0.64, and 0.87 for holes, against 0.92. Without silica, both were about twice as far off as predicting no change. Against internal photoemission, the conduction edges of insulators other than silica lay 0.5 eV too low on silicon, on average, and 0.5 eV too high on germanium. Barriers for holes were 0.7 eV too high on average, and Al₂O₃'s and HfO₂'s on silicon 0.9 to 2.3 eV too high. Nine of the alloy channels weren't compared, SiGe among them. The channel's gap, which the barrier for electrons subtracts, is unchecked, as are the density, the permittivity and the bonds.", "properties": {}}, "caveats": ["The potential feels no long-range field, and it sets where the ions near the interface end up, and so the interface's dipole. Melting eight pairs again in r²SCAN moved their mean barriers by up to 0.7 eV, and the standard errors leave that out.", "A stack has a gap if r²SCAN gives it over 0.3 eV at its one k-point. The others are averaged in, and the mean is unsound if they are the majority.", "By our own rule, a cell is partly crystallised if its cations' strongest Bragg peak is over half a perfect crystal's. Glassy ones have 0.15 to 0.4 of it, and some lie between.", "The hybrid's gaps of these glasses can miss those of real films by about 2 eV either way. Silica's is 9.9 eV against a measured 8.9 (Afanas'ev and Stesmans, 2000)."], "this_stack": {"electron_barrier_ev": null, "hole_barrier_ev": null, "r2scan_gap_at_one_k_point_ev": 0.107}, "mean_of_all_stacks": {"electron_barrier_ev": null, "hole_barrier_ev": null, "percent_with_a_gap": 10.0}, "partly_crystallised": false, "strongest_bragg_peak_of_the_cations": 0.176, "mean_atom_of_the_channel_faces": {"bonds_to_insulator_anions": 2.0, "bonds_to_insulator_cations": 0.0, "bonds_along_the_face": 0.0, "share_with_under_four_bonds": 0.0}, "largest_force_left_ev_angstrom": 0.054, "quench_ps": 14.1, "structure_from_learned_potential": {"lattice_angstrom": [[10.88, 0.0, 0.0], [0.0, 10.88, 0.0], [0.0, 0.0, 31.174]], "sites_fractional": [["Si", 0.0237, 0.0329, 0.4386], ["Si", 0.2335, 0.241, 0.4382], ["Si", 0.0162, 0.5263, 0.4366], ["Si", 0.2311, 0.7298, 0.4396], ["Si", 0.5384, 0.0132, 0.4409], ["Si", 0.738, 0.2314, 0.4361], ["Si", 0.5239, 0.5231, 0.4364], ["Si", 0.7324, 0.733, 0.4328], ["Si", 0.1246, 0.3793, 0.3937], ["Si", 0.3816, 0.1233, 0.3988], ["Si", 0.1261, 0.8776, 0.3963], ["Si", 0.3746, 0.6265, 0.3942], ["Si", 0.6278, 0.3755, 0.3936], ["Si", 0.878, 0.1258, 0.3922], ["Si", 0.626, 0.876, 0.3903], ["Si", 0.878, 0.6282, 0.3909], ["Si", 0.0013, 0.2535, 0.3493], ["Si", 0.2542, 0.0014, 0.352], ["Si", 0.003, 0.7562, 0.3495], ["Si", 0.2516, 0.5011, 0.3497], ["Si", 0.4995, 0.2493, 0.3511], ["Si", 0.7534, 0.0007, 0.3485], ["Si", 0.497, 0.7507, 0.349], ["Si", 0.7518, 0.4995, 0.3491], ["Si", 0.125, 0.125, 0.3054], ["Si", 0.375, 0.375, 0.3054], ["Si", 0.125, 0.625, 0.3054], ["Si", 0.375, 0.875, 0.3054], ["Si", 0.625, 0.125, 0.3054], ["Si", 0.875, 0.375, 0.3054], ["Si", 0.625, 0.625, 0.3054], ["Si", 0.875, 0.875, 0.3054], ["Si", 0.0, 0.0, 0.2617], ["Si", 0.25, 0.25, 0.2617], ["Si", 0.0, 0.5, 0.2617], ["Si", 0.25, 0.75, 0.2617], ["Si", 0.5, 0.0, 0.2617], ["Si", 0.75, 0.25, 0.2617], ["Si", 0.5, 0.5, 0.2617], ["Si", 0.75, 0.75, 0.2617], ["Si", 0.125, 0.375, 0.2181], ["Si", 0.375, 0.125, 0.2181], ["Si", 0.125, 0.875, 0.2181], ["Si", 0.375, 0.625, 0.2181], ["Si", 0.625, 0.375, 0.2181], ["Si", 0.875, 0.125, 0.2181], ["Si", 0.625, 0.875, 0.2181], ["Si", 0.875, 0.625, 0.2181], ["Si", 0.0, 0.25, 0.1745], ["Si", 0.25, 0.0, 0.1745], ["Si", 0.0, 0.75, 0.1745], ["Si", 0.25, 0.5, 0.1745], ["Si", 0.5, 0.25, 0.1745], ["Si", 0.75, 0.0, 0.1745], ["Si", 0.5, 0.75, 0.1745], ["Si", 0.75, 0.5, 0.1745], ["Si", 0.125, 0.125, 0.1309], ["Si", 0.375, 0.375, 0.1309], ["Si", 0.125, 0.625, 0.1309], ["Si", 0.375, 0.875, 0.1309], ["Si", 0.625, 0.125, 0.1309], ["Si", 0.875, 0.375, 0.1309], ["Si", 0.625, 0.625, 0.1309], ["Si", 0.875, 0.875, 0.1309], ["Si", 0.0001, 0.0003, 0.0844], ["Si", 0.2525, 0.2486, 0.0863], ["Si", 0.9907, 0.5062, 0.0871], ["Si", 0.2443, 0.7571, 0.0885], ["Si", 0.5044, 0.0021, 0.0859], ["Si", 0.7494, 0.2485, 0.086], ["Si", 0.5012, 0.4982, 0.0856], ["Si", 0.7504, 0.75, 0.0838], ["Si", 0.1209, 0.3797, 0.0477], ["Si", 0.3829, 0.128, 0.0411], ["Si", 0.1259, 0.8757, 0.0395], ["Si", 0.3728, 0.6349, 0.0476], ["Si", 0.6237, 0.3681, 0.0404], ["Si", 0.8763, 0.1278, 0.0402], ["Si", 0.6327, 0.8839, 0.0397], ["Si", 0.8676, 0.6211, 0.0367], ["Si", 0.9888, 0.2769, 0.0005], ["Si", 0.2816, 0.9817, 0.9984], ["Si", 0.0201, 0.7278, 0.9954], ["Si", 0.2267, 0.5258, 0.0082], ["Si", 0.5209, 0.2308, 0.9907], ["Si", 0.7436, 0.0235, 0.9901], ["Si", 0.48, 0.7726, 0.0031], ["Si", 0.761, 0.4628, 0.9918], ["Ga", 0.8479, 0.3787, 0.8626], ["O", 0.4785, 0.8717, 0.6654], ["O", 0.6287, 0.6282, 0.4442], ["Sc", 0.3261, 0.8186, 0.7486], ["O", 0.437, 0.3174, 0.5561], ["O", 0.956, 0.5212, 0.865], ["O", 0.4469, 0.8666, 0.8011], ["Sc", 0.802, 0.9243, 0.8099], ["Ga", 0.2809, 0.1277, 0.7625], ["Sc", 0.0407, 0.7152, 0.749], ["O", 0.0187, 0.0542, 0.8636], ["Sc", 0.0774, 0.8983, 0.8347], ["O", 0.7955, 0.9417, 0.5484], ["Ga", 0.4155, 0.1956, 0.8488], ["O", 0.1562, 0.54, 0.7223], ["O", 0.2364, 0.8929, 0.8655], ["O", 0.8144, 0.3566, 0.8042], ["Ga", 0.7395, 0.3573, 0.6959], ["Ga", 0.5796, 0.3915, 0.9092], ["Ga", 0.7589, 0.3845, 0.5953], ["Sc", 0.4772, 0.2994, 0.7204], ["O", 0.6293, 0.1235, 0.9773], ["O", 0.1442, 0.3419, 0.8064], ["O", 0.978, 0.0081, 0.4875], ["Ga", 0.1134, 0.463, 0.8519], ["Ga", 0.1374, 0.9505, 0.6657], ["O", 0.8962, 0.4096, 0.7197], ["O", 0.6556, 0.2443, 0.603], ["O", 0.6353, 0.1268, 0.4475], ["O", 0.1762, 0.8087, 0.698], ["O", 0.2696, 0.3007, 0.4831], ["Ga", 0.3554, 0.4773, 0.6104], ["Ga", 0.8206, 0.6332, 0.6588], ["Ga", 0.5285, 0.4547, 0.5368], ["Sc", 0.4812, 0.7336, 0.6149], ["Sc", 0.8203, 0.648, 0.8484], ["O", 0.1252, 0.6205, 0.987], ["O", 0.58, 0.4286, 0.6885], ["N", 0.2631, 0.0598, 0.6469], ["Sc", 0.0411, 0.0673, 0.5669], ["O", 0.8478, 0.092, 0.777], ["O", 0.906, 0.1407, 0.6095], ["O", 0.9312, 0.6234, 0.7882], ["Ga", 0.9946, 0.0419, 0.7559], ["Sc", 0.2598, 0.4492, 0.7721], ["O", 0.6144, 0.7864, 0.5682], ["Ga", 0.9581, 0.1817, 0.6664], ["Ga", 0.5326, 0.9096, 0.8516], ["Ga", 0.6468, 0.8647, 0.5163], ["O", 0.6878, 0.5281, 0.758], ["O", 0.3559, 0.6089, 0.6489], ["O", 0.7148, 0.9555, 0.6384], ["O", 0.999, 0.2895, 0.8717], ["Ga", 0.3469, 0.029, 0.5898], ["O", 0.7938, 0.4603, 0.6459], ["Ga", 0.644, 0.8645, 0.6855], ["Ga", 0.2672, 0.3095, 0.5407], ["O", 0.7012, 0.491, 0.8582], ["Ga", 0.8483, 0.8467, 0.9171], ["N", 0.6601, 0.6952, 0.6688], ["N", 0.7967, 0.0032, 0.9378], ["O", 0.5576, 0.2854, 0.8573], ["N", 0.7707, 0.7976, 0.4797], ["O", 0.3668, 0.3258, 0.6394], ["O", 0.2535, 0.6749, 0.9035], ["O", 0.2794, 0.7793, 0.4845], ["Ga", 0.4784, 0.2115, 0.607], ["Sc", 0.6436, 0.1212, 0.9036], ["O", 0.0598, 0.224, 0.9577], ["N", 0.0787, 0.3026, 0.6574], ["O", 0.9733, 0.8816, 0.7757], ["O", 0.5258, 0.9467, 0.4874], ["N", 0.669, 0.9401, 0.7389], ["Ga", 0.8528, 0.4873, 0.7696], ["N", 0.4754, 0.2717, 0.9405], ["Ga", 0.0165, 0.7756, 0.5954], ["O", 0.8024, 0.2775, 0.4793], ["O", 0.9116, 0.8291, 0.8587], ["O", 0.4434, 0.4227, 0.769], ["Ga", 0.0702, 0.3819, 0.5986], ["O", 0.512, 0.1536, 0.6744], ["Ga", 0.4104, 0.0208, 0.6791], ["O", 0.7052, 0.7667, 0.8093], ["O", 0.0329, 0.8096, 0.5373], ["O", 0.9521, 0.6608, 0.6944], ["Ga", 0.7442, 0.1219, 0.6318], ["Ga", 0.7521, 0.8474, 0.5954], ["Ga", 0.582, 0.6654, 0.9116], ["O", 0.1743, 0.728, 0.6011], ["O", 0.9521, 0.492, 0.4813], ["O", 0.3811, 0.8579, 0.5829], ["O", 0.2528, 0.0547, 0.9533], ["O", 0.2208, 0.4479, 0.5732], ["O", 0.2171, 0.412, 0.8959], ["O", 0.1328, 0.0866, 0.7888], ["Ga", 0.7186, 0.1112, 0.7375], ["Ga", 0.5887, 0.5884, 0.7125], ["O", 0.2972, 0.4486, 0.9706], ["Sc", 0.3116, 0.7249, 0.8491], ["O", 0.3296, 0.9929, 0.7312], ["O", 0.1302, 0.1348, 0.4451], ["O", 0.88, 0.3702, 0.9833], ["O", 0.3807, 0.8746, 0.9844], ["Ga", 0.2928, 0.0186, 0.897], ["O", 0.4888, 0.7655, 0.8759], ["O", 0.9147, 0.3814, 0.568], ["O", 0.8614, 0.7213, 0.6073], ["O", 0.1933, 0.7848, 0.7894], ["O", 0.7412, 0.7184, 0.9035], ["O", 0.6991, 0.4467, 0.5431], ["O", 0.4165, 0.1697, 0.7915], ["O", 0.4638, 0.0406, 0.883], ["O", 0.4793, 0.4748, 0.4821], ["O", 0.6406, 0.2616, 0.75], ["O", 0.2107, 0.0039, 0.5523], ["Ga", 0.2365, 0.231, 0.6644], ["O", 0.0592, 0.5286, 0.6344], ["O", 0.4759, 0.5602, 0.5793], ["O", 0.2337, 0.5619, 0.8217], ["O", 0.1248, 0.6251, 0.4471], ["O", 0.7762, 0.2467, 0.8977], ["O", 0.1289, 0.2328, 0.5656], ["O", 0.4805, 0.5275, 0.8992], ["O", 0.6902, 0.4775, 0.9466], ["Ga", 0.0347, 0.4557, 0.6887], ["Sc", 0.1826, 0.6511, 0.6599], ["Ga", 0.5863, 0.8122, 0.7707], ["N", 0.2598, 0.1782, 0.8746], ["O", 0.2813, 0.258, 0.7226], ["Ga", 0.9019, 0.8672, 0.5074], ["Ga", 0.114, 0.1969, 0.84], ["Sc", 0.9378, 0.1527, 0.9106], ["Sc", 0.6216, 0.3931, 0.8026], ["Sc", 0.2552, 0.271, 0.9347], ["O", 0.6782, 0.9991, 0.8515], ["O", 0.4841, 0.7014, 0.7405], ["O", 0.5406, 0.6921, 0.9667], ["O", 0.0335, 0.9339, 0.6183], ["Ga", 0.3184, 0.5332, 0.9184], ["N", 0.7907, 0.1891, 0.686], ["Ga", 0.8482, 0.4036, 0.5132], ["O", 0.0334, 0.0544, 0.6992], ["O", 0.9699, 0.7879, 0.9521], ["Sc", 0.2345, 0.8219, 0.5447]]}, "structure_after_r2scan": {"lattice_angstrom": [[10.88, 0.0, 0.0], [0.0, 10.88, 0.0], [0.0, 0.0, 31.174]], "sites_fractional": [["Si", 0.0189, 0.0333, 0.4385], ["Si", 0.2286, 0.2392, 0.4381], ["Si", 0.0129, 0.5243, 0.438], ["Si", 0.2264, 0.7282, 0.4417], ["Si", 0.5355, 0.0104, 0.442], ["Si", 0.7354, 0.226, 0.4369], ["Si", 0.5206, 0.5219, 0.4374], ["Si", 0.7302, 0.7304, 0.4347], ["Si", 0.1211, 0.3787, 0.3936], ["Si", 0.3795, 0.1217, 0.399], ["Si", 0.1237, 0.8767, 0.3971], ["Si", 0.3715, 0.6267, 0.3953], ["Si", 0.6251, 0.3728, 0.3946], ["Si", 0.8751, 0.1251, 0.3913], ["Si", 0.6251, 0.8744, 0.391], ["Si", 0.8756, 0.627, 0.3916], ["Si", 0.9999, 0.2525, 0.3494], ["Si", 0.2525, 0.9999, 0.3525], ["Si", 0.0019, 0.7545, 0.3503], ["Si", 0.2502, 0.5006, 0.3504], ["Si", 0.4983, 0.2476, 0.3516], ["Si", 0.7512, 0.9986, 0.3488], ["Si", 0.496, 0.7494, 0.35], ["Si", 0.7497, 0.4976, 0.3501], ["Si", 0.125, 0.125, 0.3054], ["Si", 0.375, 0.375, 0.3054], ["Si", 0.125, 0.625, 0.3054], ["Si", 0.375, 0.875, 0.3054], ["Si", 0.625, 0.125, 0.3054], ["Si", 0.875, 0.375, 0.3054], ["Si", 0.625, 0.625, 0.3054], ["Si", 0.875, 0.875, 0.3054], ["Si", 0.0, 0.0, 0.2617], ["Si", 0.25, 0.25, 0.2617], ["Si", 0.0, 0.5, 0.2617], ["Si", 0.25, 0.75, 0.2617], ["Si", 0.5, 0.0, 0.2617], ["Si", 0.75, 0.25, 0.2617], ["Si", 0.5, 0.5, 0.2617], ["Si", 0.75, 0.75, 0.2617], ["Si", 0.125, 0.375, 0.2181], ["Si", 0.375, 0.125, 0.2181], ["Si", 0.125, 0.875, 0.2181], ["Si", 0.375, 0.625, 0.2181], ["Si", 0.625, 0.375, 0.2181], ["Si", 0.875, 0.125, 0.2181], ["Si", 0.625, 0.875, 0.2181], ["Si", 0.875, 0.625, 0.2181], ["Si", 0.0, 0.25, 0.1745], ["Si", 0.25, 0.0, 0.1745], ["Si", 0.0, 0.75, 0.1745], ["Si", 0.25, 0.5, 0.1745], ["Si", 0.5, 0.25, 0.1745], ["Si", 0.75, 0.0, 0.1745], ["Si", 0.5, 0.75, 0.1745], ["Si", 0.75, 0.5, 0.1745], ["Si", 0.125, 0.125, 0.1309], ["Si", 0.375, 0.375, 0.1309], ["Si", 0.125, 0.625, 0.1309], ["Si", 0.375, 0.875, 0.1309], ["Si", 0.625, 0.125, 0.1309], ["Si", 0.875, 0.375, 0.1309], ["Si", 0.625, 0.625, 0.1309], ["Si", 0.875, 0.875, 0.1309], ["Si", 0.0012, 0.9986, 0.085], ["Si", 0.2538, 0.247, 0.0871], ["Si", 0.9911, 0.5052, 0.0877], ["Si", 0.2457, 0.7552, 0.0888], ["Si", 0.5052, 0.0011, 0.0866], ["Si", 0.7507, 0.2466, 0.0866], ["Si", 0.5025, 0.4962, 0.0863], ["Si", 0.7515, 0.7486, 0.0847], ["Si", 0.1216, 0.3767, 0.0494], ["Si", 0.3825, 0.1263, 0.0416], ["Si", 0.1254, 0.8728, 0.0401], ["Si", 0.3737, 0.6307, 0.0484], ["Si", 0.6231, 0.364, 0.0414], ["Si", 0.8766, 0.1246, 0.0408], ["Si", 0.634, 0.882, 0.041], ["Si", 0.867, 0.619, 0.0377], ["Si", 0.9907, 0.2739, 0.0024], ["Si", 0.2822, 0.9769, 0.0001], ["Si", 0.0198, 0.7239, 0.9972], ["Si", 0.2263, 0.5222, 0.0097], ["Si", 0.5225, 0.226, 0.9921], ["Si", 0.743, 0.0197, 0.9913], ["Si", 0.482, 0.7696, 0.0054], ["Si", 0.7634, 0.459, 0.9948], ["Ga", 0.8542, 0.369, 0.8652], ["O", 0.4824, 0.8517, 0.6695], ["O", 0.6268, 0.6252, 0.4446], ["Sc", 0.325, 0.7986, 0.7504], ["O", 0.4355, 0.3011, 0.5503], ["O", 0.9602, 0.514, 0.8661], ["O", 0.4458, 0.8471, 0.8029], ["Sc", 0.7953, 0.9116, 0.8075], ["Ga", 0.275, 0.1134, 0.7637], ["Sc", 0.0389, 0.7109, 0.7493], ["O", 0.0231, 0.0438, 0.8675], ["Sc", 0.0743, 0.8901, 0.8362], ["O", 0.7688, 0.9402, 0.5496], ["Ga", 0.416, 0.1851, 0.8497], ["O", 0.1538, 0.5207, 0.7236], ["O", 0.2352, 0.8846, 0.8665], ["O", 0.8254, 0.3492, 0.8066], ["Ga", 0.747, 0.3452, 0.6925], ["Ga", 0.585, 0.3856, 0.9106], ["Ga", 0.7574, 0.3693, 0.5943], ["Sc", 0.4834, 0.2758, 0.7313], ["O", 0.6294, 0.1185, 0.9787], ["O", 0.1472, 0.3336, 0.8087], ["O", 0.965, 0.0114, 0.4864], ["Ga", 0.1172, 0.4554, 0.8538], ["Ga", 0.1536, 0.9397, 0.6717], ["O", 0.8952, 0.4088, 0.7184], ["O", 0.6526, 0.2295, 0.6041], ["O", 0.6338, 0.1218, 0.4502], ["O", 0.1843, 0.7911, 0.6998], ["O", 0.2628, 0.3049, 0.4822], ["Ga", 0.3548, 0.4605, 0.6131], ["Ga", 0.8277, 0.621, 0.6588], ["Ga", 0.5273, 0.4458, 0.5368], ["Sc", 0.4757, 0.7147, 0.6193], ["Sc", 0.8217, 0.6391, 0.8501], ["O", 0.1245, 0.6165, 0.9891], ["O", 0.5856, 0.4048, 0.695], ["N", 0.282, 0.0445, 0.651], ["Sc", 0.0464, 0.051, 0.5683], ["O", 0.8394, 0.0787, 0.7762], ["O", 0.9039, 0.1211, 0.6099], ["O", 0.9306, 0.617, 0.7875], ["Ga", 0.9891, 0.0348, 0.7579], ["Sc", 0.264, 0.4403, 0.7751], ["O", 0.6007, 0.7726, 0.5696], ["Ga", 0.9611, 0.1563, 0.6664], ["Ga", 0.5323, 0.8997, 0.8526], ["Ga", 0.6338, 0.8546, 0.5176], ["O", 0.6898, 0.5186, 0.7632], ["O", 0.3431, 0.5944, 0.6492], ["O", 0.7124, 0.9404, 0.6412], ["O", 0.002, 0.2793, 0.8748], ["Ga", 0.3506, 0.0087, 0.5941], ["O", 0.7886, 0.4494, 0.644], ["Ga", 0.6494, 0.843, 0.6888], ["Ga", 0.2611, 0.3012, 0.5397], ["O", 0.7042, 0.4723, 0.8633], ["Ga", 0.8472, 0.8391, 0.9178], ["N", 0.666, 0.6747, 0.6725], ["N", 0.7957, 0.9951, 0.9394], ["O", 0.5599, 0.2698, 0.8599], ["N", 0.7644, 0.7903, 0.4828], ["O", 0.3767, 0.3015, 0.6364], ["O", 0.255, 0.6674, 0.9062], ["O", 0.2694, 0.7737, 0.4879], ["Ga", 0.4788, 0.1984, 0.5968], ["Sc", 0.6457, 0.1129, 0.9029], ["O", 0.0622, 0.2186, 0.9602], ["N", 0.0856, 0.2758, 0.6576], ["O", 0.9718, 0.8732, 0.7772], ["O", 0.5166, 0.94, 0.4876], ["N", 0.6744, 0.9144, 0.7431], ["Ga", 0.8555, 0.4769, 0.7706], ["N", 0.4752, 0.2691, 0.9425], ["Ga", 0.0057, 0.7843, 0.6004], ["O", 0.8055, 0.27, 0.4791], ["O", 0.9095, 0.8196, 0.8597], ["O", 0.4466, 0.4083, 0.7755], ["Ga", 0.069, 0.3632, 0.5999], ["O", 0.5379, 0.1188, 0.6957], ["Ga", 0.4228, 0.003, 0.6859], ["O", 0.7013, 0.7499, 0.8132], ["O", 0.0186, 0.8494, 0.5447], ["O", 0.9636, 0.6763, 0.6891], ["Ga", 0.7429, 0.1067, 0.6331], ["Ga", 0.7372, 0.8367, 0.5958], ["Ga", 0.5826, 0.6593, 0.9141], ["O", 0.1524, 0.7082, 0.5999], ["O", 0.95, 0.4905, 0.483], ["O", 0.3698, 0.8366, 0.5886], ["O", 0.2534, 0.0481, 0.9546], ["O", 0.221, 0.4327, 0.5761], ["O", 0.2202, 0.4032, 0.8976], ["O", 0.1275, 0.0788, 0.7912], ["Ga", 0.7014, 0.0951, 0.7367], ["Ga", 0.5944, 0.5679, 0.716], ["O", 0.2969, 0.4437, 0.9726], ["Sc", 0.3125, 0.7174, 0.8515], ["O", 0.3209, 0.9748, 0.734], ["O", 0.1269, 0.1326, 0.4469], ["O", 0.8836, 0.3692, 0.9856], ["O", 0.3824, 0.8707, 0.9867], ["Ga", 0.2919, 0.0096, 0.8982], ["O", 0.4875, 0.7598, 0.8794], ["O", 0.9141, 0.3659, 0.5683], ["O", 0.854, 0.7177, 0.6071], ["O", 0.1901, 0.7713, 0.7905], ["O", 0.7425, 0.7078, 0.9051], ["O", 0.6974, 0.4313, 0.5425], ["O", 0.411, 0.1566, 0.7925], ["O", 0.4632, 0.0308, 0.8839], ["O", 0.4737, 0.4797, 0.4837], ["O", 0.6411, 0.2408, 0.7613], ["O", 0.2189, 0.995, 0.5553], ["Ga", 0.2483, 0.214, 0.6652], ["O", 0.05, 0.5026, 0.6379], ["O", 0.4804, 0.5379, 0.5833], ["O", 0.2396, 0.5527, 0.8244], ["O", 0.1203, 0.6236, 0.4487], ["O", 0.7797, 0.2369, 0.9003], ["O", 0.1279, 0.2199, 0.5651], ["O", 0.4831, 0.521, 0.9017], ["O", 0.6899, 0.4727, 0.9502], ["Ga", 0.0469, 0.4214, 0.6912], ["Sc", 0.1641, 0.6366, 0.6601], ["Ga", 0.5843, 0.7861, 0.7732], ["N", 0.2614, 0.1694, 0.8762], ["O", 0.2858, 0.2435, 0.7235], ["Ga", 0.8857, 0.8787, 0.5093], ["Ga", 0.1154, 0.1885, 0.8424], ["Sc", 0.9402, 0.142, 0.9138], ["Sc", 0.629, 0.3783, 0.8065], ["Sc", 0.2618, 0.2634, 0.9365], ["O", 0.6783, 0.9873, 0.8523], ["O", 0.4823, 0.6774, 0.7426], ["O", 0.5478, 0.6916, 0.9693], ["O", 0.0501, 0.9331, 0.6244], ["Ga", 0.3207, 0.5249, 0.9199], ["N", 0.7928, 0.1758, 0.6869], ["Ga", 0.8499, 0.3943, 0.5136], ["O", 0.0423, 0.0424, 0.7026], ["O", 0.9692, 0.7825, 0.9537], ["Sc", 0.2246, 0.8114, 0.5483]]}, "definitions": "The barrier for holes is the channel's valence edge less the insulator's, and that for electrons is the insulator's conduction edge less the channel's. By our own rule, the glass's valence edge passes over one filled level for every 20 anions, which in oxides usually puts it 0.2 to 0.7 eV under the highest, and with nitrogen can put it further. Its conduction edge passes over up to as many empty levels that are spread over fewer than ten atoms.", "notes_on_the_results": {"why_null": "Most of this design's stacks have no gap, so charge can cross their interfaces and pin the line-up. The mean barriers are left null, as are those of each stack with no gap."}, "run_times": ["r²SCAN and HSE06 on the channel's crystal in our DFT code (8 atoms): 26 s on 16 vCPUs (Intel Xeon).", "melt, quench and vibrations of the glass with PET-MAD, 6 runs (119 atoms): 2,604 to 2,888 s each on 4 vCPUs (AMD EPYC).", "r²SCAN relaxation of the glass in our DFT code, 6 runs (119 atoms): 227 to 955 s each on 16 vCPUs (AMD EPYC, Intel Xeon).", "levels of the glass in our DFT code, once with HSE06 and twice with dielectric-dependent PBE0, 6 runs (119 atoms): 336 to 1,006 s each on 16 vCPUs (AMD EPYC, Intel Xeon).", "melt and quench of the insulator on the channel with PET-MAD, 10 runs (232 atoms): 1,165 to 1,618 s each on 16 vCPUs (AMD EPYC).", "r²SCAN relaxation of the stack in our DFT code, 10 runs (232 atoms): 124 to 445 s each on 16 vCPUs (AMD EPYC, Intel Xeon)."]}